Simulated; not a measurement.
{"formula": "RbUTaO6", "space_group": "Imma", "property": "spin–orbit splittings at the band edges", "method": {"name": "r²SCAN with spin–orbit coupling", "program": "dft", "known_error": "In our tests on 11 semiconductors with no atom heavier than tellurium, r²SCAN's split-off energies were typically 5% under the measured ones (in Carrier and Wei, arXiv:cond-mat/0403409), while its gaps are usually too narrow, and its spin splittings have had only one test against measurement (Sakano et al., arXiv:1205.3005)."}, "notes": ["The bands, and so the gap, were made self-consistent with spin–orbit coupling, with no atom moved.", "The crystal has an inversion, which with time reversal keeps every level twofold, so no band's spins are split.", "Coordinates of k are in the reciprocal axes of the conventional cell.", "The remaining notes are on the crystal's structure and ground state.", "Where empty 5f levels set the gap, that in r²SCAN can be far narrower than a hybrid functional's, and we haven't tested it against measurement.", "With spin–orbit coupling a gap in r²SCAN is usually too narrow, so it needn't be nearer the real one than the gap without."], "values": {"r²SCAN_gap_without_the_coupling_eV": 2.03, "r²SCAN_gap_with_the_coupling_eV": 1.71, "valence_top_at": "near k = (0.25, 0, 1)", "conduction_bottom_at": "zone-boundary point k = (0, 0, 1)", "valence_spin_splitting_meV": 0, "valence_spin_splitting_coefficient_α_eV_Å": 0, "conduction_spin_splitting_meV": 0, "conduction_spin_splitting_coefficient_α_eV_Å": 0}, "structure": {"cell": {"a": 7.438, "b": 7.846, "c": 10.717}, "sites": [["Rb", "4e", 0, 0.25, 0.5989], ["U", "4a", 0, 0, 0], ["Ta", "4c", 0.25, 0.25, 0.25], ["O", "4e", 0, 0.25, 0.305], ["O", "4e", 0, 0.25, 0.9259], ["O", "16j", 0.197, 0.0694, 0.1246]], "relaxed_in": "r²SCAN", "starting_structure": "a calculated one from the Alexandria database"}, "ground_state": {"method": "r²SCAN", "program": "dft", "energy_above_hull_meV_per_atom": 22, "magnetic_order": "none"}, "notes_on_the_results": {"notes": ["Without the coupling, the valence edge at the zone-boundary point k = (0, 0, 1) has three levels within 348 meV. With it, the second pair of levels there lies 188 meV lower than the first, and the third 513 meV lower. The closest fit to one threefold level has a split-off energy of 328 meV. That doesn't count as a value, since levels so far apart may be unrelated, and fit by chance.", "Without the coupling, the conduction edge at the zone-boundary point k = (0, 0, 1) has three levels within 351 meV. With it, the second pair of levels there lies 205 meV higher than the first, and the third 591 meV higher. The closest fit to one threefold level has a split-off energy of 414 meV, with the reverse of the coupling's sign in p orbitals. That doesn't count as a value, since they may be unrelated f levels of U."]}, "run_times": {"this_property": ["r²SCAN+SOC single point with band energies (18 atoms, 3×3×3 k-mesh, with a search for the band edges over many further k-points): 19 s on 16 vCPUs (Intel Xeon)."]}}